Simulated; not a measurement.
{"formula": "MgTi4Se8", "space_group": "R-3m", "property": "electric field gradients and quadrupole couplings", "method": {"name": "r²SCAN", "program": "dft", "known_error": "In our tests on 74 crystals, none a known magnet or with a U, 83 quadrupole couplings lay typically 10% from the measured ones, but small ones can be far off, and in four salts with nearly degenerate d orbitals Fe's Mössbauer splittings were mostly 1.6 to 3 times too large."}, "notes": ["The gradients are for atoms at rest. Vzz is the tensor's principal value of largest size. A coupling is the size of eQVzz/h, for the isotope's tabulated quadrupole moment Q (Stone, IAEA, INDC(NDS)-0833, 2021). A site's number counts its element's sites in the structure's order.", "The gradients are those of the magnetic state, whose order, uneven filling of the orbitals or slight distortion can give a site a gradient or an asymmetry that the structure's symmetry forbids. Where it makes a site's atoms differ, the largest is given. An NQR line leaves out the hyperfine field of that order, which would split it.", "The remaining notes are on the crystal's structure and ground state.", "Without a U, r²SCAN can turn an insulating sulfide or selenide with moments into a metal, as r²SCAN did GaV₄S₈ in our tests, though most such metals had no gap in HSE06 either.", "r²SCAN can give a metal moments that are too large, or that the real one lacks, and can choose the wrong order."], "caution": "Some of these results are doubtful; see the notes after them.", "structure": {"cell": {"a": 7.2, "c": 19.447}, "sites": [["Mg", "3a", 0, 0, 0], ["Ti", "3b", 0, 0, 0.5], ["Ti", "9d", 0.5, 0, 0.5], ["Se", "6c", 0, 0, 0.2437], ["Se", "18h", 0.1662, 0.8338, 0.5789]], "relaxed_in": "r²SCAN", "starting_structure": "a calculated one, made by putting other elements into a structure from the Materials Project or the Crystallography Open Database and relaxing it with the learned potential PET-OMat"}, "values": {"sites": {"Mg": {"Vzz_1e21_V_per_m2": -0.06, "asymmetry": 0.0, "isotope": "25Mg", "quadrupole_coupling_size_MHz": 0.29, "highest_NQR_line_MHz": 0.087}, "Ti1": {"Vzz_1e21_V_per_m2": -2.07, "asymmetry": 0.0, "Vzz_axis": "along c", "isotope": "49Ti", "quadrupole_coupling_size_MHz": 12.3, "highest_NQR_line_MHz": 2.65}, "Ti2": {"Vzz_1e21_V_per_m2": -2.26, "asymmetry": 0.11, "Vzz_axis": "along c", "isotope": "49Ti", "quadrupole_coupling_size_MHz": 13.5, "highest_NQR_line_MHz": 2.89}, "Se1": {"Vzz_1e21_V_per_m2": -3.86, "asymmetry": 0.0}, "Se2": {"Vzz_1e21_V_per_m2": -2.3, "asymmetry": 0.44}}}, "ground_state": {"method": "r²SCAN", "program": "dft", "energy_above_hull_meV_per_atom": 20, "magnetic_order": "ferromagnetic"}, "notes_on_the_results": {"notes": ["At Mg, Se1 and Se2, a coarser mesh of k-points may change the gradient by up to a quarter, or by 0.04 × 10²¹ V/m² where it is small.", "The remaining notes are on the crystal's structure and ground state.", "Another structure of this formula, one from Alexandria in space group C2/m, lies 17 meV per atom below the crystal."]}, "run_times": {"this_property": ["r²SCAN single point with electric field gradients, 2 runs (13 atoms, spin-polarised): 32 s (7×7×7 k-mesh) and 38 s (9×9×9 k-mesh) on 16 vCPUs (AMD EPYC)."]}}